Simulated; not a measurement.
{"series": "infrared bands: on α-cristobalite SiO₂(101) with 4.9 single silanols per nm², at a grafted M–OH: Hf(NMe₂)₄ binds at O–H and loses NMe₂ as HNMe₂", "what_changes": "the hydroxide or amide that is grafted beneath", "about": "These values are gathered from the members' own records, and the series may have further members that aren't given here. A pair of members is compared in the methods that have both. The methods disagree on it if two put it in opposite orders, each by more than any stated margin, and it's otherwise too close to tell if one is within that margin. Signs are counted likewise. A percentage is null where the mean size is within the margin. Agreement between methods doesn't show that they're right.", "quantities": [{"quantity": "the harmonic wavenumber of the mean O–H stretch of OH on M, after the step, in cm⁻¹", "methods_and_checks": ["Plane-wave PAW DFT on slabs in VASP 6.6.1, with each method's force constants at its own minimum, for the atoms around the named group alone. In the quantity's name, M stands for an added group's central atom, A for one of the face's own atoms other than C, N, O or a chalcogen, and Hal for a halogen. A mean is over r²SCAN+rVV10's modes of that motion, by our code's assignment, whatever their phase or intensity, so neither it nor a highest mode need be where a member's band peaks. The other methods' modes are matched to those. Anharmonicity, which these values lack, lowers a stretch of H by about 4%, or more if it's hydrogen-bonded. Against 27 measured bands of groups on oxides and nitrides, mostly as powders or films, r²SCAN+rVV10's wavenumbers (with anharmonicity for stretches of H, and otherwise harmonic) are a median 1.5% off, or 27 cm⁻¹, with 11 too high. 25 are within 6%, and the worst is 9% off. Of 24 differences of 20 cm⁻¹ or more between like bands, 19 have the right sign, and their median error is 60%. 2 more measured bands couldn't be matched with a calculated one. 1 hadn't finished, and couldn't turn the verdict. That missed our marks, which were a median of 2.5%, nine in ten within 6%, four signs in five, and differences to 50%."], "members": [{"member": "Al(OH)₂", "note": "Here it's the mean O–H stretch of OH on Al. Its own record lists a doubt.", "r²SCAN+rVV10": 3880.0}, {"member": "B(OH)₂", "note": "Here it's the mean O–H stretch of OH on B.", "r²SCAN+rVV10": 3807.0, "rev-vdW-DF2": 3680.0}, {"member": "Hf(OH)₃", "note": "Here it's the mean O–H stretch of OH on Hf. Its own record lists a doubt.", "r²SCAN+rVV10": 3863.0, "rev-vdW-DF2": 3737.0}, {"member": "Zr(OH)₃", "note": "Here it's the mean O–H stretch of OH on Zr. Its own record lists a doubt.", "r²SCAN+rVV10": 3849.0, "rev-vdW-DF2": 3726.0}], "agreement": {"margin": 10.0, "rev-vdW-DF2 against r²SCAN+rVV10": {"on_each_member's_sign": {"agree": 3, "disagree": 0}, "on_each_pair's_order": {"agree": 3, "disagree": 0}, "mean_difference": -125.0, "mean_absolute_difference_as_percent_of_the_mean_size": 3.3, "mean_absolute_difference_in_changes_between_members_as_percent_of_their_mean_size": 7.1}}}, {"quantity": "the harmonic wavenumber of the mean C–H stretch of CH₃ on N, after the step, in cm⁻¹", "methods_and_checks": ["Plane-wave PAW DFT on slabs in VASP 6.6.1, with each method's force constants at its own minimum, for the atoms around the named group alone. In the quantity's name, M stands for an added group's central atom, A for one of the face's own atoms other than C, N, O or a chalcogen, and Hal for a halogen. A mean is over r²SCAN+rVV10's modes of that motion, by our code's assignment, whatever their phase or intensity, so neither it nor a highest mode need be where a member's band peaks. The other methods' modes are matched to those. Anharmonicity, which these values lack, lowers a stretch of H by about 4%, or more if it's hydrogen-bonded. Against 27 measured bands of groups on oxides and nitrides, mostly as powders or films, r²SCAN+rVV10's wavenumbers (with anharmonicity for stretches of H, and otherwise harmonic) are a median 1.5% off, or 27 cm⁻¹, with 11 too high. 25 are within 6%, and the worst is 9% off. Of 24 differences of 20 cm⁻¹ or more between like bands, 19 have the right sign, and their median error is 60%. 2 more measured bands couldn't be matched with a calculated one. 1 hadn't finished, and couldn't turn the verdict. That missed our marks, which were a median of 2.5%, nine in ten within 6%, four signs in five, and differences to 50%."], "members": [{"member": "Al(OH)₂", "note": "Its own record lists a doubt.", "r²SCAN+rVV10": 3002.0}, {"member": "B(OH)₂", "r²SCAN+rVV10": 3000.0, "rev-vdW-DF2": 2918.0}, {"member": "Ge(OH)₃", "r²SCAN+rVV10": 2996.0, "rev-vdW-DF2": 2916.0, "PBEsol": 2930.0}, {"member": "Hf(OH)₃", "note": "Its own record lists a doubt.", "r²SCAN+rVV10": 2994.0, "rev-vdW-DF2": 2915.0}, {"member": "Mg(OH)", "note": "Its own record lists a doubt.", "r²SCAN+rVV10": 2993.0, "rev-vdW-DF2": 2913.0, "PBEsol": 2926.0}, {"member": "Zn(OH)", "note": "Its own record lists a doubt.", "r²SCAN+rVV10": 3001.0, "rev-vdW-DF2": 2919.0, "PBEsol": 2931.0}, {"member": "Zr(OH)₃", "note": "Its own record lists a doubt.", "r²SCAN+rVV10": 2995.0, "rev-vdW-DF2": 2914.0}], "agreement": {"margin": 10.0, "all methods": {"on_each_member's_sign": {"agree": 6, "disagree": 0}, "on_each_pair's_order": {"agree": 0, "disagree": 0, "too_close_to_tell": 15}}, "rev-vdW-DF2 against r²SCAN+rVV10": {"on_each_member's_sign": {"agree": 6, "disagree": 0}, "on_each_pair's_order": {"agree": 0, "disagree": 0, "too_close_to_tell": 15}, "mean_difference": -80.7, "mean_absolute_difference_as_percent_of_the_mean_size": 2.7, "mean_absolute_difference_in_changes_between_members_as_percent_of_their_mean_size": null}, "PBEsol against r²SCAN+rVV10": {"on_each_member's_sign": {"agree": 3, "disagree": 0}, "on_each_pair's_order": {"agree": 0, "disagree": 0, "too_close_to_tell": 3}, "mean_difference": -67.7, "mean_absolute_difference_as_percent_of_the_mean_size": 2.3, "mean_absolute_difference_in_changes_between_members_as_percent_of_their_mean_size": null}}}, {"quantity": "the harmonic wavenumber of the mean umbrella of CH₃ on N, after the step, in cm⁻¹", "methods_and_checks": ["Plane-wave PAW DFT on slabs in VASP 6.6.1, with each method's force constants at its own minimum, for the atoms around the named group alone. In the quantity's name, M stands for an added group's central atom, A for one of the face's own atoms other than C, N, O or a chalcogen, and Hal for a halogen. A mean is over r²SCAN+rVV10's modes of that motion, by our code's assignment, whatever their phase or intensity, so neither it nor a highest mode need be where a member's band peaks. The other methods' modes are matched to those. Anharmonicity, which these values lack, lowers a stretch of H by about 4%, or more if it's hydrogen-bonded. Against 27 measured bands of groups on oxides and nitrides, mostly as powders or films, r²SCAN+rVV10's wavenumbers (with anharmonicity for stretches of H, and otherwise harmonic) are a median 1.5% off, or 27 cm⁻¹, with 11 too high. 25 are within 6%, and the worst is 9% off. Of 24 differences of 20 cm⁻¹ or more between like bands, 19 have the right sign, and their median error is 60%. 2 more measured bands couldn't be matched with a calculated one. 1 hadn't finished, and couldn't turn the verdict. That missed our marks, which were a median of 2.5%, nine in ten within 6%, four signs in five, and differences to 50%."], "members": [{"member": "Al(OH)₂", "note": "Its own record lists a doubt.", "r²SCAN+rVV10": 1440.0}, {"member": "B(OH)₂", "r²SCAN+rVV10": 1437.0, "rev-vdW-DF2": 1398.0}, {"member": "Ge(OH)₃", "r²SCAN+rVV10": 1439.0, "rev-vdW-DF2": 1399.0, "PBEsol": 1375.0}, {"member": "Hf(OH)₃", "note": "Its own record lists a doubt.", "r²SCAN+rVV10": 1436.0, "rev-vdW-DF2": 1396.0}, {"member": "La(OH)₂", "note": "Its own record lists a doubt.", "r²SCAN+rVV10": 1441.0, "rev-vdW-DF2": 1401.0, "PBEsol": 1377.0}, {"member": "Mg(OH)", "note": "Its own record lists a doubt.", "r²SCAN+rVV10": 1442.0, "rev-vdW-DF2": 1403.0, "PBEsol": 1379.0}, {"member": "Zn(OH)", "note": "Its own record lists a doubt.", "r²SCAN+rVV10": 1441.0, "rev-vdW-DF2": 1401.0, "PBEsol": 1379.0}, {"member": "Zr(OH)₃", "note": "Its own record lists a doubt.", "r²SCAN+rVV10": 1436.0, "rev-vdW-DF2": 1396.0}], "agreement": {"margin": 10.0, "all methods": {"on_each_member's_sign": {"agree": 7, "disagree": 0}, "on_each_pair's_order": {"agree": 0, "disagree": 0, "too_close_to_tell": 21}}, "rev-vdW-DF2 against r²SCAN+rVV10": {"on_each_member's_sign": {"agree": 7, "disagree": 0}, "on_each_pair's_order": {"agree": 0, "disagree": 0, "too_close_to_tell": 21}, "mean_difference": -39.7, "mean_absolute_difference_as_percent_of_the_mean_size": 2.8, "mean_absolute_difference_in_changes_between_members_as_percent_of_their_mean_size": null}, "PBEsol against r²SCAN+rVV10": {"on_each_member's_sign": {"agree": 4, "disagree": 0}, "on_each_pair's_order": {"agree": 0, "disagree": 0, "too_close_to_tell": 6}, "mean_difference": -63.2, "mean_absolute_difference_as_percent_of_the_mean_size": 4.4, "mean_absolute_difference_in_changes_between_members_as_percent_of_their_mean_size": null}}}, {"quantity": "the harmonic wavenumber of the highest heavy-atom stretch of CH₃ on N, after the step, in cm⁻¹", "methods_and_checks": ["Plane-wave PAW DFT on slabs in VASP 6.6.1, with each method's force constants at its own minimum, for the atoms around the named group alone. In the quantity's name, M stands for an added group's central atom, A for one of the face's own atoms other than C, N, O or a chalcogen, and Hal for a halogen. A mean is over r²SCAN+rVV10's modes of that motion, by our code's assignment, whatever their phase or intensity, so neither it nor a highest mode need be where a member's band peaks. The other methods' modes are matched to those. Anharmonicity, which these values lack, lowers a stretch of H by about 4%, or more if it's hydrogen-bonded. Against 27 measured bands of groups on oxides and nitrides, mostly as powders or films, r²SCAN+rVV10's wavenumbers (with anharmonicity for stretches of H, and otherwise harmonic) are a median 1.5% off, or 27 cm⁻¹, with 11 too high. 25 are within 6%, and the worst is 9% off. Of 24 differences of 20 cm⁻¹ or more between like bands, 19 have the right sign, and their median error is 60%. 2 more measured bands couldn't be matched with a calculated one. 1 hadn't finished, and couldn't turn the verdict. That missed our marks, which were a median of 2.5%, nine in ten within 6%, four signs in five, and differences to 50%."], "members": [{"member": "Al(OH)₂", "note": "Its own record lists a doubt.", "r²SCAN+rVV10": 1177.0}, {"member": "B(OH)₂", "r²SCAN+rVV10": 1168.0, "rev-vdW-DF2": 1144.0}, {"member": "Ge(OH)₃", "r²SCAN+rVV10": 1171.0, "rev-vdW-DF2": 1146.0, "PBEsol": 1176.0}, {"member": "Hf(OH)₃", "note": "Its own record lists a doubt.", "r²SCAN+rVV10": 1177.0, "rev-vdW-DF2": 1148.0}, {"member": "La(OH)₂", "note": "Its own record lists a doubt.", "r²SCAN+rVV10": 1179.0, "rev-vdW-DF2": 1152.0, "PBEsol": 1176.0}, {"member": "Mg(OH)", "note": "Its own record lists a doubt.", "r²SCAN+rVV10": 1176.0, "rev-vdW-DF2": 1150.0, "PBEsol": 1179.0}, {"member": "Zn(OH)", "note": "Its own record lists a doubt.", "r²SCAN+rVV10": 1177.0, "rev-vdW-DF2": 1150.0, "PBEsol": 1178.0}], "agreement": {"margin": 10.0, "all methods": {"on_each_member's_sign": {"agree": 6, "disagree": 0}, "on_each_pair's_order": {"agree": 0, "disagree": 0, "too_close_to_tell": 15}}, "rev-vdW-DF2 against r²SCAN+rVV10": {"on_each_member's_sign": {"agree": 6, "disagree": 0}, "on_each_pair's_order": {"agree": 0, "disagree": 0, "too_close_to_tell": 15}, "mean_difference": -26.3, "mean_absolute_difference_as_percent_of_the_mean_size": 2.2, "mean_absolute_difference_in_changes_between_members_as_percent_of_their_mean_size": null}, "PBEsol against r²SCAN+rVV10": {"on_each_member's_sign": {"agree": 4, "disagree": 0}, "on_each_pair's_order": {"agree": 0, "disagree": 0, "too_close_to_tell": 6}, "mean_difference": 1.5, "mean_absolute_difference_as_percent_of_the_mean_size": 0.3, "mean_absolute_difference_in_changes_between_members_as_percent_of_their_mean_size": null}}}, {"quantity": "the harmonic wavenumber of the highest heavy-atom stretch of O on A and M, after the step, in cm⁻¹", "methods_and_checks": ["Plane-wave PAW DFT on slabs in VASP 6.6.1, with each method's force constants at its own minimum, for the atoms around the named group alone. In the quantity's name, M stands for an added group's central atom, A for one of the face's own atoms other than C, N, O or a chalcogen, and Hal for a halogen. A mean is over r²SCAN+rVV10's modes of that motion, by our code's assignment, whatever their phase or intensity, so neither it nor a highest mode need be where a member's band peaks. The other methods' modes are matched to those. Anharmonicity, which these values lack, lowers a stretch of H by about 4%, or more if it's hydrogen-bonded. Against 27 measured bands of groups on oxides and nitrides, mostly as powders or films, r²SCAN+rVV10's wavenumbers (with anharmonicity for stretches of H, and otherwise harmonic) are a median 1.5% off, or 27 cm⁻¹, with 11 too high. 25 are within 6%, and the worst is 9% off. Of 24 differences of 20 cm⁻¹ or more between like bands, 19 have the right sign, and their median error is 60%. 2 more measured bands couldn't be matched with a calculated one. 1 hadn't finished, and couldn't turn the verdict. That missed our marks, which were a median of 2.5%, nine in ten within 6%, four signs in five, and differences to 50%."], "members": [{"member": "Al(OH)₂", "note": "Here it's the highest heavy-atom stretch of O on Al and Si. Its own record lists a doubt.", "r²SCAN+rVV10": 1108.0}, {"member": "La(OH)₂", "note": "Here it's the highest heavy-atom stretch of O on La and Si. Its own record lists a doubt.", "r²SCAN+rVV10": 1037.0, "PBEsol": 1010.0}]}, {"quantity": "the harmonic wavenumber of the mean O–H stretch of weakly hydrogen-bonded OH on A and M, after the step, in cm⁻¹", "methods_and_checks": ["Plane-wave PAW DFT on slabs in VASP 6.6.1, with each method's force constants at its own minimum, for the atoms around the named group alone. In the quantity's name, M stands for an added group's central atom, A for one of the face's own atoms other than C, N, O or a chalcogen, and Hal for a halogen. A mean is over r²SCAN+rVV10's modes of that motion, by our code's assignment, whatever their phase or intensity, so neither it nor a highest mode need be where a member's band peaks. The other methods' modes are matched to those. Anharmonicity, which these values lack, lowers a stretch of H by about 4%, or more if it's hydrogen-bonded. Against 27 measured bands of groups on oxides and nitrides, mostly as powders or films, r²SCAN+rVV10's wavenumbers (with anharmonicity for stretches of H, and otherwise harmonic) are a median 1.5% off, or 27 cm⁻¹, with 11 too high. 25 are within 6%, and the worst is 9% off. Of 24 differences of 20 cm⁻¹ or more between like bands, 19 have the right sign, and their median error is 60%. 2 more measured bands couldn't be matched with a calculated one. 1 hadn't finished, and couldn't turn the verdict. That missed our marks, which were a median of 2.5%, nine in ten within 6%, four signs in five, and differences to 50%."], "members": [{"member": "B(OH)₂", "note": "Here it's the mean O–H stretch of weakly hydrogen-bonded OH on Hf and Si.", "r²SCAN+rVV10": 3588.0, "rev-vdW-DF2": 3472.0}, {"member": "Ge(OH)₃", "note": "Here it's the mean O–H stretch of weakly hydrogen-bonded OH on Hf and Si.", "r²SCAN+rVV10": 3662.0, "rev-vdW-DF2": 3516.0, "PBEsol": 3521.0}, {"member": "La(OH)₂", "note": "Here it's the mean O–H stretch of weakly hydrogen-bonded OH on La and Si. Its own record lists a doubt.", "r²SCAN+rVV10": 3678.0, "rev-vdW-DF2": 3526.0, "PBEsol": 3507.0}, {"member": "Mg(OH)", "note": "Here it's the mean O–H stretch of weakly hydrogen-bonded OH on Mg and Si. Its own record lists a doubt.", "r²SCAN+rVV10": 3658.0, "rev-vdW-DF2": 3471.0, "PBEsol": 3453.0}], "agreement": {"margin": 10.0, "all methods": {"on_each_member's_sign": {"agree": 4, "disagree": 0}, "on_each_pair's_order": {"agree": 3, "disagree": 1, "too_close_to_tell": 2}}, "rev-vdW-DF2 against r²SCAN+rVV10": {"on_each_member's_sign": {"agree": 4, "disagree": 0}, "on_each_pair's_order": {"agree": 3, "disagree": 0, "too_close_to_tell": 3}, "mean_difference": -150.0, "mean_absolute_difference_as_percent_of_the_mean_size": 4.1, "mean_absolute_difference_in_changes_between_members_as_percent_of_their_mean_size": 79.9}, "PBEsol against r²SCAN+rVV10": {"on_each_member's_sign": {"agree": 3, "disagree": 0}, "on_each_pair's_order": {"agree": 1, "disagree": 1, "too_close_to_tell": 1}, "mean_difference": -172.0, "mean_absolute_difference_as_percent_of_the_mean_size": 4.7, "mean_absolute_difference_in_changes_between_members_as_percent_of_their_mean_size": 320.0}}}, {"quantity": "the harmonic wavenumber of the highest heavy-atom stretch of OH on A and M, after the step, in cm⁻¹", "methods_and_checks": ["Plane-wave PAW DFT on slabs in VASP 6.6.1, with each method's force constants at its own minimum, for the atoms around the named group alone. In the quantity's name, M stands for an added group's central atom, A for one of the face's own atoms other than C, N, O or a chalcogen, and Hal for a halogen. A mean is over r²SCAN+rVV10's modes of that motion, by our code's assignment, whatever their phase or intensity, so neither it nor a highest mode need be where a member's band peaks. The other methods' modes are matched to those. Anharmonicity, which these values lack, lowers a stretch of H by about 4%, or more if it's hydrogen-bonded. Against 27 measured bands of groups on oxides and nitrides, mostly as powders or films, r²SCAN+rVV10's wavenumbers (with anharmonicity for stretches of H, and otherwise harmonic) are a median 1.5% off, or 27 cm⁻¹, with 11 too high. 25 are within 6%, and the worst is 9% off. Of 24 differences of 20 cm⁻¹ or more between like bands, 19 have the right sign, and their median error is 60%. 2 more measured bands couldn't be matched with a calculated one. 1 hadn't finished, and couldn't turn the verdict. That missed our marks, which were a median of 2.5%, nine in ten within 6%, four signs in five, and differences to 50%."], "members": [{"member": "B(OH)₂", "note": "Here it's the highest heavy-atom stretch of OH on Hf and Si.", "r²SCAN+rVV10": 867.0, "rev-vdW-DF2": 836.0}, {"member": "Ge(OH)₃", "note": "Here it's the highest heavy-atom stretch of OH on Hf and Si.", "r²SCAN+rVV10": 880.0, "rev-vdW-DF2": 849.0, "PBEsol": 850.0}, {"member": "Mg(OH)", "note": "Here it's the highest heavy-atom stretch of OH on Mg and Si. Its own record lists a doubt.", "r²SCAN+rVV10": 852.0, "rev-vdW-DF2": 819.0, "PBEsol": 825.0}], "agreement": {"margin": 10.0, "all methods": {"on_each_member's_sign": {"agree": 3, "disagree": 0}, "on_each_pair's_order": {"agree": 3, "disagree": 0}}, "rev-vdW-DF2 against r²SCAN+rVV10": {"on_each_member's_sign": {"agree": 3, "disagree": 0}, "on_each_pair's_order": {"agree": 3, "disagree": 0}, "mean_difference": -31.7, "mean_absolute_difference_as_percent_of_the_mean_size": 3.7, "mean_absolute_difference_in_changes_between_members_as_percent_of_their_mean_size": 7.1}, "PBEsol against r²SCAN+rVV10": {"on_each_member's_sign": {"agree": 2, "disagree": 0}, "on_each_pair's_order": {"agree": 1, "disagree": 0}, "mean_difference": -28.5, "mean_absolute_difference_as_percent_of_the_mean_size": 3.3, "mean_absolute_difference_in_changes_between_members_as_percent_of_their_mean_size": 10.7}}}, {"quantity": "the harmonic wavenumber of the mean O–H stretch of OH on two M, after the step, in cm⁻¹", "methods_and_checks": ["Plane-wave PAW DFT on slabs in VASP 6.6.1, with each method's force constants at its own minimum, for the atoms around the named group alone. In the quantity's name, M stands for an added group's central atom, A for one of the face's own atoms other than C, N, O or a chalcogen, and Hal for a halogen. A mean is over r²SCAN+rVV10's modes of that motion, by our code's assignment, whatever their phase or intensity, so neither it nor a highest mode need be where a member's band peaks. The other methods' modes are matched to those. Anharmonicity, which these values lack, lowers a stretch of H by about 4%, or more if it's hydrogen-bonded. Against 27 measured bands of groups on oxides and nitrides, mostly as powders or films, r²SCAN+rVV10's wavenumbers (with anharmonicity for stretches of H, and otherwise harmonic) are a median 1.5% off, or 27 cm⁻¹, with 11 too high. 25 are within 6%, and the worst is 9% off. Of 24 differences of 20 cm⁻¹ or more between like bands, 19 have the right sign, and their median error is 60%. 2 more measured bands couldn't be matched with a calculated one. 1 hadn't finished, and couldn't turn the verdict. That missed our marks, which were a median of 2.5%, nine in ten within 6%, four signs in five, and differences to 50%."], "members": [{"member": "Hf(OH)₃", "note": "Here it's the mean O–H stretch of OH on two Hf. Its own record lists a doubt.", "r²SCAN+rVV10": 3832.0, "rev-vdW-DF2": 3703.0}, {"member": "Zr(OH)₃", "note": "Here it's the mean O–H stretch of OH on Hf and Zr. Its own record lists a doubt.", "r²SCAN+rVV10": 3825.0, "rev-vdW-DF2": 3698.0}], "agreement": {"margin": 10.0, "rev-vdW-DF2 against r²SCAN+rVV10": {"on_each_member's_sign": {"agree": 2, "disagree": 0}, "on_each_pair's_order": {"agree": 0, "disagree": 0, "too_close_to_tell": 1}, "mean_difference": -128.0, "mean_absolute_difference_as_percent_of_the_mean_size": 3.3, "mean_absolute_difference_in_changes_between_members_as_percent_of_their_mean_size": null}}}, {"quantity": "the harmonic wavenumber of the highest heavy-atom stretch of OH on M, after the step, in cm⁻¹", "methods_and_checks": ["Plane-wave PAW DFT on slabs in VASP 6.6.1, with each method's force constants at its own minimum, for the atoms around the named group alone. In the quantity's name, M stands for an added group's central atom, A for one of the face's own atoms other than C, N, O or a chalcogen, and Hal for a halogen. A mean is over r²SCAN+rVV10's modes of that motion, by our code's assignment, whatever their phase or intensity, so neither it nor a highest mode need be where a member's band peaks. The other methods' modes are matched to those. Anharmonicity, which these values lack, lowers a stretch of H by about 4%, or more if it's hydrogen-bonded. Against 27 measured bands of groups on oxides and nitrides, mostly as powders or films, r²SCAN+rVV10's wavenumbers (with anharmonicity for stretches of H, and otherwise harmonic) are a median 1.5% off, or 27 cm⁻¹, with 11 too high. 25 are within 6%, and the worst is 9% off. Of 24 differences of 20 cm⁻¹ or more between like bands, 19 have the right sign, and their median error is 60%. 2 more measured bands couldn't be matched with a calculated one. 1 hadn't finished, and couldn't turn the verdict. That missed our marks, which were a median of 2.5%, nine in ten within 6%, four signs in five, and differences to 50%."], "members": [{"member": "Hf(OH)₃", "note": "Here it's the highest heavy-atom stretch of OH on Hf. Its own record lists a doubt.", "r²SCAN+rVV10": 621.0, "rev-vdW-DF2": 608.0}, {"member": "Zr(OH)₃", "note": "Here it's the highest heavy-atom stretch of OH on Zr. Its own record lists a doubt.", "r²SCAN+rVV10": 621.0, "rev-vdW-DF2": 610.0}], "agreement": {"margin": 10.0, "rev-vdW-DF2 against r²SCAN+rVV10": {"on_each_member's_sign": {"agree": 2, "disagree": 0}, "on_each_pair's_order": {"agree": 0, "disagree": 0, "too_close_to_tell": 1}, "mean_difference": -12.0, "mean_absolute_difference_as_percent_of_the_mean_size": 1.9, "mean_absolute_difference_in_changes_between_members_as_percent_of_their_mean_size": null}}}, {"quantity": "the harmonic wavenumber of the highest heavy-atom stretch of O on two M, after the step, in cm⁻¹", "methods_and_checks": ["Plane-wave PAW DFT on slabs in VASP 6.6.1, with each method's force constants at its own minimum, for the atoms around the named group alone. In the quantity's name, M stands for an added group's central atom, A for one of the face's own atoms other than C, N, O or a chalcogen, and Hal for a halogen. A mean is over r²SCAN+rVV10's modes of that motion, by our code's assignment, whatever their phase or intensity, so neither it nor a highest mode need be where a member's band peaks. The other methods' modes are matched to those. Anharmonicity, which these values lack, lowers a stretch of H by about 4%, or more if it's hydrogen-bonded. Against 27 measured bands of groups on oxides and nitrides, mostly as powders or films, r²SCAN+rVV10's wavenumbers (with anharmonicity for stretches of H, and otherwise harmonic) are a median 1.5% off, or 27 cm⁻¹, with 11 too high. 25 are within 6%, and the worst is 9% off. Of 24 differences of 20 cm⁻¹ or more between like bands, 19 have the right sign, and their median error is 60%. 2 more measured bands couldn't be matched with a calculated one. 1 hadn't finished, and couldn't turn the verdict. That missed our marks, which were a median of 2.5%, nine in ten within 6%, four signs in five, and differences to 50%."], "members": [{"member": "Mg(OH)", "note": "Here it's the highest heavy-atom stretch of O on Hf and Mg. Its own record lists a doubt.", "r²SCAN+rVV10": 744.0, "rev-vdW-DF2": 726.0, "PBEsol": 730.0}, {"member": "Zn(OH)", "note": "Here it's the highest heavy-atom stretch of O on Hf and Zn. Its own record lists a doubt.", "r²SCAN+rVV10": 739.0, "rev-vdW-DF2": 720.0, "PBEsol": 725.0}], "agreement": {"margin": 10.0, "all methods": {"on_each_member's_sign": {"agree": 2, "disagree": 0}, "on_each_pair's_order": {"agree": 0, "disagree": 0, "too_close_to_tell": 1}}, "rev-vdW-DF2 against r²SCAN+rVV10": {"on_each_member's_sign": {"agree": 2, "disagree": 0}, "on_each_pair's_order": {"agree": 0, "disagree": 0, "too_close_to_tell": 1}, "mean_difference": -18.5, "mean_absolute_difference_as_percent_of_the_mean_size": 2.5, "mean_absolute_difference_in_changes_between_members_as_percent_of_their_mean_size": null}, "PBEsol against r²SCAN+rVV10": {"on_each_member's_sign": {"agree": 2, "disagree": 0}, "on_each_pair's_order": {"agree": 0, "disagree": 0, "too_close_to_tell": 1}, "mean_difference": -14.0, "mean_absolute_difference_as_percent_of_the_mean_size": 1.9, "mean_absolute_difference_in_changes_between_members_as_percent_of_their_mean_size": null}}}]}